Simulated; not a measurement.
{"material": "amorphous SiO₂/largely crystalline HfO₂ with an oxide layer of 50% C and 50% Gd", "family": "dipole layers between amorphous silica and largely crystalline hafnia", "design": {"dopant": "Gd", "codopant": "C", "share": 50}, "added_cations_1e14_per_cm2": {"C": 3.63, "Gd": 3.63}, "method": "Learned potentials made this structure. NEP89 quenched the two films, and PET-MAD relaxed them, and then, with every mass set to 25 u, melted the middle of the stack at 5000 K, held it at 3200 K for 4.5 ps, cooled it to 1400 K in 9 ps and then to 100 K, and relaxed it. r²SCAN in VASP at 420 eV (PAW, Γ point, dipole correction) then relaxed it for up to 12 steps, towards 0.12 eV/Å. Atoms tagged 0 stayed where the potentials put them, and those tagged 2 moved as one body. A threshold shift is the vacuum step of a blank, which is the same stack with a layer of HfO₂, less this stack's. The learned potential is poor for open 4f shells, so it melted Y in place of Gd, and only the DFT relaxation tells the two apart. There Gd is trivalent, with its 4f electrons held in the core, so their levels are left out of the gap. In trials with C alone, no chain of bonds joined the silica to the hafnia in 12 of 16 cells. The shift of such a cell is that of two separate faces with the oxide between them, and not of a bonded gate stack. About half of the carbon was free CO₂. Our DFT code has no PAW file of Eu, Gd or Yb with 4f in the core, so VASP calculated these cells. The undoped ones are our DFT code's.", "check_against_measurements": "This method missed its check: for six elements, differences between mean shifts were 0.32 V off, where 0.25 was allowed and predicting no change gives 0.44. That supports a large change's direction, and not its size. The other quantities are unchecked. No measured shift was compared for C. Measured with Gd alone, in other stacks: about −0.35 V from a cap of unknown dose, though +0.11 V without the gate's silicon overlayer (Caraveo-Frescas et al., Applied Physics Letters, 2012).", "limits": "There is no silicon channel, gate metal or fixed charge, and the layer was put at the interface by hand. The potentials have no explicit long-range electrostatics. PET-MAD's energies favour large dipoles more than r²SCAN's do, so it probably exaggerates differences between layers. The slab's free faces can set its gap. The melt's height is fixed by an assumed volume for each oxide, which the added thickness mostly repeats.", "note": "This is one small glass. Its step scatters from glass to glass by 0.6 to 1.2 V, depending on the layer, so only the mean of many is a prediction. A state's shares are of its weight inside VASP's PAW spheres, and another division would give other shares.", "zero_of_the_shifts": "The blank only adds HfO₂ to HfO₂, which should shift nothing, yet its vacuum step lies 0.26 ± 0.05 V from that of the stack with no layer, for an unknown cause. So the zero of these shifts is unsure by about that much, and those from the blank were mostly more negative than the measured ones.", "threshold_shift_of_all_cells_V": {"mean": -0.53, "standard_error": 0.09, "cells": 125, "mean_from_the_stack_with_no_layer": -0.276}, "r2SCAN": {"vacuum_step_hafnia_less_silica_eV": -2.121, "slab_gap_eV": 3.771, "highest_filled_state_shares": {"O": 0.95, "Si": 0.01, "Hf": 0.0, "C": 0.0, "Gd": 0.04}, "lowest_empty_state_shares": {"O": 0.14, "Si": 0.0, "Hf": 0.86, "C": 0.0, "Gd": 0.0}, "threshold_shift_V": 0.441, "largest_force_left_eV_per_angstrom": 0.365, "dopants": {"C": {"effective_coordination_number": 2.7, "oxygen_bond_angstrom": 1.256, "share_of_its_oxygens_on_Si": 0.09, "share_of_its_oxygens_on_Hf": 0.55}, "Gd": {"effective_coordination_number": 5.0, "oxygen_bond_angstrom": 2.285, "share_of_its_oxygens_on_Si": 0.6, "share_of_its_oxygens_on_Hf": 0.7}}, "Si_O_Si_bridges": 41, "oxygens_on_one_Si": 14, "O_O_bonds": 0}, "structure_from_the_learned_potentials": {"cell_angstrom": [10.5, 10.5, 30.0], "elements": "O O Si O O Si O Si Si O O O Si O O O O O O O O O O Si O O O O O Si Si O Si Si O O O O Si O O O O Si Si O Si Si Si O O Si Si O Si O O O Si O O O Si O Si O O Si O O O Si O O Hf O O O Hf O Hf O O O O O O Hf O O Hf O O O O O Hf O Hf O Hf O Hf O Hf Hf O Hf Hf Hf O Hf O O Hf O O Hf O Hf O Hf O O O O O O O O Hf Hf O Hf O O O O Hf O Hf O O O C O O O O Gd O C Gd O O O O O O C C Gd O O Gd O", "tags": "1011100100000111101111000110011001011110001000101000001011010010000110101212212112111221121111211222112222122221212121221122122111121112222112121111111111111111111111", "positions_angstrom": [[7.065, 7.837, 11.657], [4.267, 9.809, 8.856], [9.708, 10.499, 11.459], [3.467, 7.095, 9.63], [0.785, 3.629, 12.737], [1.011, 0.326, 6.809], [6.202, 9.382, 6.935], [6.079, 1.383, 12.531], [4.406, 6.244, 7.277], [1.91, 1.123, 5.707], [3.037, 5.492, 7.668], [6.726, 3.792, 5.248], [10.164, 8.204, 6.696], [1.075, 6.487, 10.108], [6.152, 10.277, 12.447], [9.857, 1.612, 11.613], [8.772, 3.777, 11.585], [7.624, 4.59, 7.666], [2.423, 9.348, 10.49], [4.642, 2.121, 12.59], [9.604, 2.536, 14.125], [0.227, 10.262, 10.234], [8.337, 10.475, 7.926], [10.288, 6.881, 9.237], [7.386, 8.302, 8.974], [2.181, 4.255, 9.475], [8.393, 9.835, 10.777], [5.408, 3.419, 7.529], [9.9, 5.67, 8.231], [3.767, 8.65, 10.027], [5.888, 8.699, 12.336], [10.489, 1.35, 7.514], [3.357, 1.663, 6.234], [2.543, 5.815, 10.19], [8.288, 2.269, 6.594], [3.135, 5.19, 11.524], [5.736, 8.215, 13.877], [3.372, 5.722, 19.475], [8.035, 8.3, 10.453], [9.252, 4.658, 5.744], [2.946, 2.609, 7.515], [0.332, 9.541, 6.083], [3.262, 10.366, 13.878], [2.288, 4.052, 7.843], [7.985, 3.82, 6.276], [8.599, 2.178, 9.23], [7.868, 2.922, 10.499], [4.647, 9.438, 7.315], [1.73, 0.09, 9.707], [0.233, 6.815, 6.061], [1.908, 10.267, 8.033], [6.268, 4.406, 8.519], [8.918, 1.454, 7.832], [4.84, 5.424, 5.911], [6.395, 8.433, 15.335], [10.433, 8.205, 8.31], [5.443, 7.883, 16.465], [6.663, 3.897, 9.974], [7.622, 9.087, 7.589], [9.199, 7.193, 10.388], [4.16, 0.255, 6.462], [5.475, 5.844, 8.486], [9.844, 2.937, 12.514], [4.175, 7.852, 7.068], [10.364, 5.351, 6.699], [8.543, 8.26, 6.536], [1.026, 4.237, 6.842], [4.025, 4.303, 19.976], [2.255, 1.491, 10.267], [4.233, 2.712, 5.318], [7.057, 1.823, 11.347], [5.255, 3.833, 5.933], [2.661, 0.312, 20.543], [6.63, 0.721, 24.692], [1.293, 2.338, 20.553], [6.633, 4.221, 24.702], [1.379, 0.719, 24.693], [8.003, 1.185, 20.676], [2.674, 9.462, 24.324], [4.575, 1.074, 16.33], [9.292, 4.549, 19.295], [9.4, 2.469, 22.933], [0.204, 0.774, 21.136], [4.756, 3.249, 19.032], [0.391, 2.231, 16.696], [9.072, 7.721, 24.745], [6.678, 5.968, 22.74], [6.446, 2.299, 20.334], [0.186, 4.136, 21.049], [6.675, 9.471, 22.735], [4.176, 9.492, 20.457], [2.783, 8.02, 20.648], [9.37, 9.252, 20.039], [5.604, 7.816, 21.041], [6.679, 2.477, 22.738], [0.434, 5.887, 19.06], [1.682, 6.054, 20.656], [1.427, 5.965, 22.74], [2.677, 2.465, 24.326], [6.631, 7.722, 24.694], [6.578, 6.066, 20.46], [5.793, 5.912, 18.664], [7.926, 9.468, 24.319], [4.147, 9.464, 22.933], [0.013, 0.719, 23.219], [7.927, 2.467, 24.323], [8.438, 6.46, 19.862], [7.927, 5.968, 24.325], [2.676, 5.963, 24.328], [0.012, 7.718, 23.22], [3.82, 7.715, 24.75], [7.619, 9.819, 20.735], [3.825, 4.213, 24.752], [5.413, 0.588, 21.07], [5.261, 7.715, 23.223], [6.77, 9.52, 19.05], [4.149, 5.965, 22.94], [4.634, 2.318, 14.847], [1.379, 7.715, 24.695], [0.016, 4.218, 23.223], [5.227, 4.466, 21.111], [5.765, 0.036, 17.534], [9.071, 0.715, 24.744], [9.398, 9.469, 22.927], [7.51, 4.035, 20.135], [3.819, 0.71, 24.746], [1.429, 2.475, 22.739], [6.63, 1.69, 14.045], [1.106, 5.472, 15.056], [2.245, 8.286, 13.944], [0.985, 3.41, 14.947], [5.266, 4.217, 23.227], [4.249, 9.426, 18.487], [9.909, 7.68, 18.912], [6.58, 1.714, 18.34], [4.152, 2.468, 22.939], [1.425, 9.466, 22.736], [9.075, 4.216, 24.746], [5.261, 0.715, 23.22], [0.318, 7.551, 21.111], [1.085, 9.474, 20.559], [1.382, 4.218, 24.701], [2.695, 3.819, 20.755], [9.399, 5.968, 22.936], [8.896, 8.247, 16.049], [9.23, 7.488, 17.012], [10.401, 2.749, 18.86], [1.048, 8.726, 18.715], [7.935, 7.763, 15.255], [8.55, 0.529, 14.543], [2.432, 6.509, 16.561], [0.722, 2.261, 17.92], [2.729, 3.057, 11.671], [8.497, 4.421, 17.58], [9.625, 10.06, 13.015], [1.79, 1.829, 18.435], [5.346, 3.855, 15.694], [4.626, 8.528, 11.386], [1.996, 4.306, 16.657], [2.75, 9.32, 13.902], [1.866, 5.475, 16.13], [4.035, 7.239, 17.912], [9.406, 9.365, 15.852], [6.786, 9.97, 15.796], [6.375, 3.998, 17.532], [2.689, 2.756, 14.344]]}, "structure_after_r2SCAN": {"cell_angstrom": [10.5, 10.5, 30.0], "elements": "O O Si O O Si O Si Si O O O Si O O O O O O O O O O Si O O O O O Si Si O Si Si O O O O Si O O O O Si Si O Si Si Si O O Si Si O Si O O O Si O O O Si O Si O O Si O O O Si O O Hf O O O Hf O Hf O O O O O O Hf O O Hf O O O O O Hf O Hf O Hf O Hf O Hf Hf O Hf Hf Hf O Hf O O Hf O O Hf O Hf O Hf O O O O O O O O Hf Hf O Hf O O O O Hf O Hf O O O C O O O O Gd O C Gd O O O O O O C C Gd O O Gd O", "tags": "1011100100000111101111000110011001011110001000101000001011010010000110101212212112111221121111211222112222122221212121221122122111121112222112121111111111111111111111", "positions_angstrom": [[6.976, 7.687, 11.587], [4.267, 9.809, 8.856], [9.711, 10.406, 11.417], [3.524, 7.088, 9.73], [0.663, 3.508, 12.629], [1.011, 0.326, 6.809], [6.202, 9.382, 6.935], [6.083, 1.214, 12.489], [4.406, 6.244, 7.277], [1.91, 1.123, 5.707], [3.037, 5.492, 7.668], [6.726, 3.792, 5.248], [10.164, 8.204, 6.696], [1.095, 6.502, 10.084], [6.433, 10.114, 12.63], [9.64, 1.52, 11.582], [8.613, 3.71, 11.591], [7.624, 4.59, 7.666], [2.356, 9.315, 10.45], [4.555, 1.748, 12.485], [9.487, 2.429, 14.052], [0.164, 10.264, 10.14], [8.337, 10.475, 7.926], [10.288, 6.881, 9.237], [7.386, 8.302, 8.974], [2.207, 4.257, 9.479], [8.371, 9.716, 10.839], [5.408, 3.419, 7.529], [9.9, 5.67, 8.231], [3.742, 8.68, 10.012], [5.878, 8.62, 12.295], [10.489, 1.35, 7.514], [3.357, 1.663, 6.234], [2.548, 5.812, 10.228], [8.288, 2.269, 6.594], [3.099, 5.162, 11.569], [5.5, 8.01, 13.742], [3.138, 5.243, 19.235], [8.004, 8.203, 10.451], [9.252, 4.658, 5.744], [2.946, 2.609, 7.515], [0.332, 9.541, 6.083], [2.636, 10.046, 13.614], [2.288, 4.052, 7.843], [7.985, 3.82, 6.276], [8.599, 2.178, 9.23], [7.776, 2.836, 10.474], [4.647, 9.438, 7.315], [1.683, 0.069, 9.671], [0.233, 6.815, 6.061], [1.908, 10.267, 8.033], [6.268, 4.406, 8.519], [8.918, 1.454, 7.832], [4.84, 5.424, 5.911], [6.235, 8.22, 15.154], [10.433, 8.205, 8.31], [5.28, 7.878, 16.379], [6.599, 3.844, 9.964], [7.622, 9.087, 7.589], [9.189, 7.128, 10.39], [4.16, 0.255, 6.462], [5.475, 5.844, 8.486], [9.699, 2.857, 12.458], [4.175, 7.852, 7.068], [10.364, 5.351, 6.699], [8.543, 8.26, 6.536], [1.026, 4.237, 6.842], [3.825, 3.826, 19.687], [2.173, 1.48, 10.211], [4.233, 2.712, 5.318], [6.934, 1.688, 11.231], [5.255, 3.833, 5.933], [2.412, -0.067, 20.275], [6.44, 0.242, 24.365], [1.233, 1.726, 20.241], [6.443, 3.741, 24.375], [1.189, 0.24, 24.365], [7.791, 0.669, 20.396], [2.484, 8.982, 23.996], [4.465, 0.78, 16.071], [9.123, 4.03, 18.994], [9.21, 1.989, 22.606], [-0.013, 0.292, 20.811], [4.554, 2.766, 18.752], [0.311, 1.874, 16.406], [8.881, 7.241, 24.417], [6.488, 5.488, 22.413], [6.272, 1.814, 20.03], [0.034, 3.756, 20.747], [6.485, 8.991, 22.408], [3.941, 9.112, 20.195], [2.605, 7.646, 20.258], [9.152, 8.707, 19.79], [5.425, 7.346, 20.712], [6.489, 1.998, 22.411], [0.209, 5.401, 18.704], [1.389, 5.418, 20.332], [1.237, 5.486, 22.413], [2.487, 1.985, 23.999], [6.441, 7.243, 24.366], [6.405, 5.579, 20.163], [5.601, 5.468, 18.386], [7.736, 8.988, 23.991], [3.957, 8.984, 22.606], [-0.177, 0.239, 22.891], [7.737, 1.987, 23.995], [8.251, 5.95, 19.541], [7.737, 5.488, 23.998], [2.485, 5.483, 24.0], [-0.178, 7.238, 22.892], [3.63, 7.235, 24.423], [7.41, 9.31, 20.43], [3.635, 3.734, 24.425], [5.19, 0.167, 20.789], [5.071, 7.236, 22.895], [6.556, 9.087, 18.756], [3.959, 5.486, 22.612], [4.474, 2.076, 14.647], [1.188, 7.235, 24.368], [-0.174, 3.739, 22.896], [5.037, 4.004, 20.807], [5.536, -0.398, 17.252], [8.881, 0.236, 24.416], [9.208, 8.99, 22.6], [7.323, 3.558, 19.816], [3.629, 0.23, 24.418], [1.239, 1.995, 22.412], [6.578, 1.676, 13.973], [0.984, 5.246, 14.849], [1.746, 7.905, 13.326], [0.864, 3.182, 14.776], [5.076, 3.738, 22.899], [3.99, 9.151, 18.257], [9.695, 7.178, 18.596], [6.408, 1.248, 18.088], [3.962, 1.988, 22.612], [1.235, 8.986, 22.409], [8.885, 3.737, 24.419], [5.071, 0.236, 22.893], [0.154, 7.038, 20.782], [0.851, 8.965, 20.236], [1.192, 3.738, 24.374], [2.502, 3.307, 20.465], [9.209, 5.488, 22.609], [8.723, 7.862, 15.78], [9.06, 7.058, 16.714], [10.351, 2.293, 18.602], [0.786, 8.292, 18.398], [7.699, 7.433, 15.026], [8.48, 0.309, 14.393], [2.319, 6.278, 16.355], [0.659, 1.837, 17.627], [2.679, 2.996, 11.654], [8.374, 3.882, 17.278], [9.826, 9.938, 12.958], [1.734, 1.364, 18.1], [5.067, 3.663, 15.47], [4.653, 8.809, 11.326], [1.82, 4.079, 16.491], [2.182, 8.974, 13.461], [1.73, 5.248, 15.926], [3.868, 6.898, 17.793], [9.27, 8.96, 15.58], [6.712, 9.743, 15.558], [6.196, 3.523, 17.254], [2.56, 2.53, 14.137]]}, "run_times": ["melt and quench of 2 cells with the learned potential PET-MAD, 64 runs (166 atoms): 3,452 to 7,091 s each on 4 vCPUs (AMD EPYC).", "r²SCAN relaxation in VASP, 126 runs (166 atoms): 1,033 to 8,499 s each on 16 vCPUs (AMD EPYC, Intel Xeon).", "HSE06 single point in VASP, 4 runs (166 atoms): 1,476 to 3,916 s each on 16 vCPUs (AMD EPYC)."]}